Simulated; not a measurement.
{"formula": "C10H8Cl2O3", "space_group": "Cc", "property": "electric field gradients and quadrupole couplings", "method": {"name": "r²SCAN+rVV10", "program": "dft", "known_error": "In our tests on 74 crystals, 83 quadrupole couplings of various elements lay typically 10% from the measured ones, and within 25% four times in five, though small ones can be far off."}, "notes": ["The gradients are for atoms at rest. Vzz is the tensor's principal value of largest size. A coupling is the size of eQVzz/h, for the isotope's tabulated quadrupole moment Q (Stone, IAEA, INDC(NDS)-0833, 2021). A site's number counts its element's sites in the structure's order.", "Our tests had no ²H. Where water or a CH₃, NH₃ or NH₄ group turns, a measured coupling is an average, and can be far smaller.", "The remaining notes are on the crystal's structure and ground state.", "In a crystal of molecules, the gap in r²SCAN+rVV10 was typically 35 to 45% narrower than by G₀W₀ in our tests."], "values": {"sites": {"C1": {"Vzz_1e21_V_per_m2": 2.38, "asymmetry": 0.26}, "C2": {"Vzz_1e21_V_per_m2": 3.09, "asymmetry": 0.18}, "C3": {"Vzz_1e21_V_per_m2": -3.63, "asymmetry": 0.54}, "C4": {"Vzz_1e21_V_per_m2": 1.54, "asymmetry": 0.55}, "C5": {"Vzz_1e21_V_per_m2": 2.31, "asymmetry": 0.42}, "C6": {"Vzz_1e21_V_per_m2": -3.58, "asymmetry": 0.52}, "C7": {"Vzz_1e21_V_per_m2": -3.29, "asymmetry": 0.64}, "C8": {"Vzz_1e21_V_per_m2": -0.59, "asymmetry": 0.47}, "C9": {"Vzz_1e21_V_per_m2": -3.33, "asymmetry": 0.8}, "C10": {"Vzz_1e21_V_per_m2": 4.96, "asymmetry": 0.09}, "H1": {"Vzz_1e21_V_per_m2": 2.91, "asymmetry": 0.06, "isotope": "2H", "quadrupole_coupling_size_MHz": 0.201, "highest_NQR_line_MHz": 0.154}, "H2": {"Vzz_1e21_V_per_m2": 2.57, "asymmetry": 0.18, "isotope": "2H", "quadrupole_coupling_size_MHz": 0.178, "highest_NQR_line_MHz": 0.142}, "H3": {"Vzz_1e21_V_per_m2": 2.78, "asymmetry": 0.09, "isotope": "2H", "quadrupole_coupling_size_MHz": 0.192, "highest_NQR_line_MHz": 0.149}, "H4": {"Vzz_1e21_V_per_m2": 2.96, "asymmetry": 0.11, "isotope": "2H", "quadrupole_coupling_size_MHz": 0.205, "highest_NQR_line_MHz": 0.159}, "H5": {"Vzz_1e21_V_per_m2": 2.73, "asymmetry": 0.09, "isotope": "2H", "quadrupole_coupling_size_MHz": 0.188, "highest_NQR_line_MHz": 0.145}, "H6": {"Vzz_1e21_V_per_m2": 2.79, "asymmetry": 0.09, "isotope": "2H", "quadrupole_coupling_size_MHz": 0.193, "highest_NQR_line_MHz": 0.149}, "H7": {"Vzz_1e21_V_per_m2": 2.71, "asymmetry": 0.08, "isotope": "2H", "quadrupole_coupling_size_MHz": 0.187, "highest_NQR_line_MHz": 0.144}, "H8": {"Vzz_1e21_V_per_m2": 2.89, "asymmetry": 0.07, "isotope": "2H", "quadrupole_coupling_size_MHz": 0.199, "highest_NQR_line_MHz": 0.153}, "O1": {"Vzz_1e21_V_per_m2": 13.0, "asymmetry": 0.41, "isotope": "17O", "quadrupole_coupling_size_MHz": 8.06, "highest_NQR_line_MHz": 2.35}, "O2": {"Vzz_1e21_V_per_m2": -12.3, "asymmetry": 0.48, "isotope": "17O", "quadrupole_coupling_size_MHz": 7.61, "highest_NQR_line_MHz": 2.19}, "O3": {"Vzz_1e21_V_per_m2": 15.7, "asymmetry": 0.45, "isotope": "17O", "quadrupole_coupling_size_MHz": 9.71, "highest_NQR_line_MHz": 2.81}, "Cl1": {"Vzz_1e21_V_per_m2": 35.1, "asymmetry": 0.12, "Vzz_axis": "towards a neighbouring C", "isotope": "35Cl", "quadrupole_coupling_size_MHz": 69.4, "highest_NQR_line_MHz": 34.8}, "Cl2": {"Vzz_1e21_V_per_m2": 35.8, "asymmetry": 0.14, "Vzz_axis": "towards a neighbouring C", "isotope": "35Cl", "quadrupole_coupling_size_MHz": 70.7, "highest_NQR_line_MHz": 35.4}}}, "structure": {"cell": {"a": 15.704, "b": 3.646, "c": 17.952, "beta": 108.72}, "sites": [["C", "4a", 0, 0.0231, 0], ["C", "4a", 0.0381, 0.0786, 0.9413], ["C", "4a", 0.0521, 0.0928, 0.0773], ["C", "4a", 0.1272, 0.1954, 0.9576], ["C", "4a", 0.1399, 0.2165, 0.0963], ["C", "4a", 0.1613, 0.2441, 0.891], ["C", "4a", 0.1768, 0.2649, 0.0364], ["C", "4a", 0.2446, 0.138, 0.8907], ["C", "4a", 0.2697, 0.1976, 0.8217], ["C", "4a", 0.3798, 0.1415, 0.7597], ["H", "4a", -0.0013, 0.025, 0.8808], ["H", "4a", 0.1317, 0.4056, 0.7868], ["H", "4a", 0.1787, 0.2801, 0.1564], ["H", "4a", 0.2907, 0.0032, 0.941], ["H", "4a", 0.3342, -0.006, 0.2082], ["H", "4a", 0.3795, 0.4342, 0.7478], ["H", "4a", 0.4475, 0.0315, 0.7746], ["H", "4a", 0.4315, 0.4263, 0.986], ["O", "4a", 0.1014, 0.3924, 0.8282], ["O", "4a", 0.2212, 0.3486, 0.761], ["O", "4a", 0.3523, 0.0771, 0.8278], ["Cl", "4a", 0.0078, 0.0263, 0.153], ["Cl", "4a", 0.286, 0.4311, 0.0646]], "relaxed_in": "r²SCAN+rVV10", "starting_structure": "a measured one from the Crystallography Open Database"}, "ground_state": {"method": "r²SCAN+rVV10", "program": "dft", "energy_above_hull_meV_per_atom": 261, "magnetic_order": "none"}, "notes_on_the_results": {"notes": ["By Löwdin's projections, Cl1's p orbital along the axis of Vzz holds 1.27 electrons, and the two across it 1.93 each on average; Cl2's p orbital along the axis of Vzz holds 1.27 electrons, and the two across it 1.93 each on average. These counts move charge from anions to cations, so they compare only between sites with like neighbours, and to about 0.03 electron. In our tests such counts followed large changes of a gradient, but not always those of about 10%.", "The remaining notes are on the crystal's structure and ground state.", "Its volume ends 7% smaller than in the measured structure from which it began. The calculation leaves out thermal and zero-point expansion."]}, "run_times": {"this_property": ["r²SCAN+rVV10 single point with electric field gradients (46 atoms, 80 k-points): 13 s on 16 vCPUs (AMD EPYC).", "r²SCAN+rVV10 single point (46 atoms, 80 k-points): 20 s on 16 vCPUs (AMD EPYC).", "Together these used 8.8 vCPU-minutes."]}}